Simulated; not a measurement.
{"formula": "C16H10CuN12", "space_group": "P-1", "property": "magnetic ground state among collinear orders", "method": {"name": "r²SCAN+rVV10", "program": "dft", "known_error": "On insulators without a U in our tests, it told rightly whether a magnet has a net moment or is an antiferromagnet in 124 of 135, missed measured ordered moments by 0.4 μB on average, and gave an order to 9 of 22 that really have none. Its competing phases and elements may have used any of our builds. Put on one zero, their energies agreed within 0.13 meV per atom in nine of ten, but about one magnetic run in fifty ended in another state."}, "notes": ["The moments are spins alone, and a site's is that within a sphere whose radius is about 0.4 of its atom's shortest bond.", "A label such as N7 counts that element's sites, in the structure's order.", "Without a U, the gap in r²SCAN+rVV10 of a compound with moments on an open d shell can be several times too narrow."], "caution": "Some of these results are doubtful; see the notes after them.", "structure": {"cell": {"a": 7.609, "b": 8.148, "c": 13.977, "alpha": 95.76, "beta": 99.96, "gamma": 104.87}, "sites": [["Cu", "2i", 0.2727, 0.2409, 0.1052], ["C", "2i", -0.0086, 0.553, 0.8927], ["C", "2i", 0.0764, 0.0577, 0.7188], ["C", "2i", 0.1533, 0.0722, 0.8874], ["C", "2i", 0.167, 0.736, 0.5496], ["C", "2i", 0.1874, 0.6419, 0.4662], ["C", "2i", 0.2091, 0.6834, 0.6405], ["C", "2i", 0.2515, 0.4977, 0.4775], ["C", "2i", 0.2712, 0.391, 0.3926], ["C", "2i", 0.2712, 0.5377, 0.644], ["C", "2i", 0.3238, 0.1848, 0.3011], ["C", "2i", 0.2886, 0.5626, 0.8851], ["C", "2i", 0.3642, 0.0358, 0.2553], ["C", "2i", 0.3754, 0.9017, 0.1036], ["C", "2i", 0.4272, 0.9145, 0.3036], ["C", "2i", 0.4374, 0.7743, 0.146], ["C", "2i", 0.4656, 0.7826, 0.2474], ["N", "2i", 0.0451, 0.0963, 0.6403], ["N", "2i", 0.1291, 0.4064, 0.0781], ["N", "2i", 0.1052, 0.9925, 0.7989], ["N", "2i", 0.1113, 0.4939, 0.8574], ["N", "2i", 0.1993, 0.1247, 0.9713], ["N", "2i", 0.2595, 0.4311, 0.3027], ["N", "2i", 0.2911, 0.3025, 0.247], ["N", "2i", 0.3097, 0.2351, 0.3938], ["N", "2i", 0.2945, 0.447, 0.5648], ["N", "2i", 0.3187, 0.1368, 0.47], ["N", "2i", 0.3407, 0.0304, 0.1567], ["N", "2i", 0.4507, 0.6141, 0.9016], ["H", "2i", 0.1137, 0.8466, 0.544], ["H", "2i", 0.1501, 0.6754, 0.3938], ["H", "2i", 0.1993, 0.0364, 0.4506], ["H", "2i", 0.1918, 0.7521, 0.7072], ["H", "2i", 0.3038, 0.4913, 0.7129], ["H", "2i", 0.3093, 0.215, 0.5302], ["H", "2i", 0.3531, 0.9022, 0.0249], ["H", "2i", 0.4474, 0.9257, 0.3828], ["H", "2i", 0.463, 0.6719, 0.0997], ["H", "2i", 0.5157, 0.6868, 0.2831]], "relaxed_in": "r²SCAN+rVV10", "starting_structure": "a measured one from the Crystallography Open Database"}, "values": {"magnetic_order": "ferromagnetic", "kind_of_order_is_decided_in_this_method": false, "net_moment_μB_per_formula_unit": 1.0, "magnetisation_T": 0.029, "site_moments_μB": {"Cu": 0.68, "N7": 0.06, "N11": 0.06}, "list_of_orders": [{"order": "spins opposed in all of the Cu–Cu pairs at 5.14 Å, all at 6.08 Å and none at 11.02 Å", "energy_meV_per_magnetic_atom": -0.1}, {"order": "spins opposed in all of the Cu–Cu pairs at 5.14 Å, all at 6.08 Å and all at 11.02 Å", "energy_meV_per_magnetic_atom": -0.1}, {"order": "spins opposed in none of the Cu–Cu pairs at 5.14 Å, all at 6.08 Å and all at 11.02 Å", "energy_meV_per_magnetic_atom": 0.0}, {"order": "spins opposed in none of the Cu–Cu pairs at 5.14 Å, all at 6.08 Å and none at 11.02 Å", "energy_meV_per_magnetic_atom": 0.0}, {"order": "parallel spins", "energy_meV_per_magnetic_atom": 0}]}, "ground_state": {"method": "r²SCAN+rVV10", "program": "dft", "energy_above_hull_meV_per_atom": 301}, "notes_on_the_results": {"notes": ["By their coarse meshes of k-points, the list's energies can be several meV off.", "The lowest orders that were compared lie within 1 meV per magnetic atom of each other, so in this method the crystal would order only below about 10 K, if at all, unless other pairs of spins couple more strongly.", "The magnetic order is undecided, since the lowest states are too close to rank with confidence. One of them has opposed spins and no net moment, and the values are for another.", "No state is clearly lower than this one, of those found from 17 collinear starts. The list's distances and energies, per Cu, are from rougher runs with fewer k-points, on the structure relaxed from parallel spins. With the two compared states relaxed and with the full k-points, the lowest of them lies 0.1 meV per Cu below this state, which is too little to count. The list leaves out further states, from 0.0 up."]}}